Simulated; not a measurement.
{"formula": "Ba2NiPt4Sb3", "space_group": "P-4m2", "property": "electric field gradients and quadrupole couplings", "method": {"name": "r²SCAN", "program": "our DFT code", "known_error": "These runs use our DFT code's usual PAW data, as the ground state did."}, "notes": ["The gradients are for atoms at rest. Vzz is the tensor's principal value of largest size. A coupling is the size of eQVzz/h, for the isotope's tabulated quadrupole moment Q (Stone, IAEA, INDC(NDS)-0833, 2021). A site's number counts its element's sites in the structure's order.", "Spin–orbit coupling is left out, which can move the gradients at and beside Pt and Sb. In our tests it moved some heavy elements' by next to nothing, and Bi's in Bi₂Se₃ by over half.", "The remaining notes are on the crystal's structure and ground state.", "r²SCAN can give a metal moments that are too large, or that the real one lacks, and can choose the wrong order."], "caution": "Some of these results are doubtful; see the notes after them.", "values": {"sites": {"Ba": {"Vzz_1e21_V_per_m2": 1.82, "asymmetry": 0.79, "isotope": "137Ba", "quadrupole_coupling_size_MHz": 10.4, "highest_NQR_line_MHz": 5.72}, "Ni": {"Vzz_1e21_V_per_m2": 3.49, "asymmetry": 0.12, "isotope": "61Ni", "quadrupole_coupling_size_MHz": 13.7, "highest_NQR_line_MHz": 6.85}, "Pt1": {"Vzz_1e21_V_per_m2": 4.87, "asymmetry": 0.02, "Vzz_axis": "along c"}, "Pt2": {"Vzz_1e21_V_per_m2": 3.96, "asymmetry": 0.09, "Vzz_axis": "along c"}, "Pt3": {"Vzz_1e21_V_per_m2": 19.6, "asymmetry": 0.75, "Vzz_axis": "at right angles to c"}, "Sb1": {"Vzz_1e21_V_per_m2": -5.95, "asymmetry": 0.05, "isotope": "121Sb", "quadrupole_coupling_size_MHz": 78.2, "highest_NQR_line_MHz": 23.4}, "Sb2": {"Vzz_1e21_V_per_m2": 1.58, "asymmetry": 0.09, "isotope": "121Sb", "quadrupole_coupling_size_MHz": 20.8, "highest_NQR_line_MHz": 6.23}}}, "structure": {"cell": {"a": 4.7, "c": 10.459}, "sites": [["Ba", "2g", 0, 0.5, 0.2445], ["Ni", "1a", 0, 0, 0], ["Pt", "1c", 0.5, 0.5, 0.5], ["Pt", "1d", 0, 0, 0.5], ["Pt", "2g", 0, 0.5, 0.8863], ["Sb", "1b", 0.5, 0.5, 0], ["Sb", "2g", 0, 0.5, 0.6274]], "relaxed_in": "r²SCAN", "starting_structure": "a calculated one from the Alexandria database"}, "ground_state": {"method": "r²SCAN", "program": "our DFT code", "energy_above_hull_meV_per_atom": 60, "magnetic_order": "antiferromagnetic"}, "notes_on_the_results": {"notes": ["At Pt1, a coarser mesh of k-points changes the gradient by 11%.", "At Pt2, a coarser mesh of k-points changes the gradient by 10%.", "By Löwdin's projections in our DFT code, Pt1's d orbitals hold 9.13 electrons, and dxy + dx²−y² − (dxz + dyz)/2 − dz² is −0.01, with z along the axis of Vzz; Pt2's d orbitals hold 9.14 electrons, and dxy + dx²−y² − (dxz + dyz)/2 − dz² is +0.01, with z along the axis of Vzz; Pt3's d orbitals hold 9.13 electrons, and dxy + dx²−y² − (dxz + dyz)/2 − dz² is −0.08, with z along the axis of Vzz. These counts move charge from anions to cations, so they compare only between sites with like neighbours, and to about 0.03 electron. A positive imbalance makes Vzz more positive, but uneven p orbitals, which aren't counted, often outweigh it.", "The gradient at Pt1, Pt2 and Pt3 is what is left of large parts that cancel.", "The gradient at Ni is less sure than the known error says. In our repeats of gradients over 0.3 × 10²¹ V/m² that passed our other checks, our DFT code's and VASP's sizes differed by over a quarter at 17 of 48 sites of Ni, against 4% of the sites of most other elements.", "At Ba, Ni, Sb1 and Sb2, a coarser mesh of k-points may change the gradient by up to a quarter, or by 0.04 × 10²¹ V/m² where it is small.", "We haven't compared a gradient at Pt1, Pt2 and Pt3 with measurement, so the known error doesn't cover it.", "The gradients are those of the magnetic state, whose order, uneven filling of the orbitals or slight distortion can give a site a gradient or an asymmetry that the structure's symmetry forbids. Where it makes a site's atoms differ, the largest is given. Vzz runs from −15.0 to +19.6 at Pt3, from −1.24 to +1.82 at Ba and from −1.39 to +1.58 at Sb2. An NQR line leaves out the hyperfine field of that order, which would split it.", "The remaining notes are on the crystal's structure and ground state.", "In its magnetic order, a distortion shifts atoms by up to 0.04 Å, which is averaged out in the structure that is given."]}, "run_times": {"this_property": ["Our DFT code, r²SCAN single point with electric field gradients (20 atoms, 400 k-points, spin-polarised): 22 min on 16 vCPUs (Intel Xeon).", "Our DFT code, r²SCAN single point with electric field gradients on a coarser k-mesh as a check (20 atoms, 216 k-points, spin-polarised): 2.2 min on 16 vCPUs (Intel Xeon).", "Our DFT code, r²SCAN single point (20 atoms, 216 k-points, spin-polarised): 2.2 min on 16 vCPUs (AMD EPYC).", "Together these used 6.9 vCPU-hours."]}}